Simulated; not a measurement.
{"material": "amorphous Hf₀.₇Ti₀.₃O₂ on GaN", "family": "amorphous insulators on GaN and silicon carbide", "design": {"channel": "GaN", "host": "Hf", "guest": "Ti", "share": 0.3, "nitrogen": 0}, "what": "one cell of amorphous Hf₀.₇Ti₀.₃O₂", "formula": "Hf23Ti10O66", "method": "Quenched from the melt with the learned potential PET-MAD, which also gave the vibrations, and relaxed with its cell in r²SCAN (our DFT code). The gap with vibrations is from one snapshot, so its difference from the gap at rest is noisy. A gap is at Γ. It passes over one filled level for every 20 anions, and up to as many empty ones that are spread over fewer than ten atoms. The optical permittivity is from r²SCAN in VASP.", "check_against_measurements": {"summary": "Barriers for holes were compared with 18 photoemission values from three groups, mostly of simple oxides on GaN. A change of insulator within one group's values was 0.63 eV off, against 1.03 eV for predicting no change, but among the metal oxides alone it was hardly better than predicting no change. Barriers for electrons failed the same check (1.6 eV off, no better than no change), and oxynitrides, the interface's own dipole and the other properties are unchecked.", "properties": {"barrier for holes": {"bar": "missed, with an error in a change of 0.63 eV, where 0.5 was allowed and predicting no change gives 1.03", "least_change_taken_as_resolved": "0.65 eV"}}, "failed": {"barrier for electrons": "an error in a change of 1.63 eV, against a bar of 0.50 and 1.60 for predicting no change"}}, "known_limit": "Against 12 measured cases on GaN and SiC, ten of this method's conduction edges were within about 0.8 eV, as often high as low. MgO's was about 3 eV too low, and that of an oxide of Al and Ti 1.5 eV too high. So a change in the barrier for electrons between insulators was no better than predicting none.", "caveats": ["By our own rule, a cell is partly crystallised if its cations' strongest Bragg peak is over half a perfect crystal's. Glassy ones have 0.15 to 0.4 of it, and some lie between.", "The hybrid's gaps of these glasses can miss those of real films by about 2 eV either way. Silica's is 9.9 eV against a measured 8.9 (Afanas'ev and Stesmans, 2000), and MgO's barriers on GaN are 2.3 eV for holes and 0.1 for electrons, against a measured 1.2 and 2.8 (Supardan and colleagues, 2019)."], "quench_ps": 13.8, "partly_crystallised": false, "density_g_cm3": 7.293, "optical_permittivity_zz": 4.235, "gap_ev": {"r2scan": 3.811, "hse06": 5.078, "dielectric_dependent_pbe0": 5.711, "dielectric_dependent_pbe0_with_vibrations": 5.562}, "cations": {"Hf": {"anions_around": 6.435, "median_bond_angstrom": 2.116}, "Ti": {"anions_around": 5.2, "median_bond_angstrom": 1.907}}, "largest_force_left_ev_angstrom": 0.025, "structure_from_learned_potential": {"lattice_angstrom": [[10.872, 0.0, 0.0], [0.0, 10.872, 0.0], [0.0, 0.0, 10.872]], "sites_fractional": [["Hf", 0.7609, 0.8814, 0.5671], ["Hf", 0.6596, 0.5846, 0.736], ["Hf", 0.9565, 0.4772, 0.2217], ["Ti", 0.3782, 0.5483, 0.823], ["Ti", 0.5206, 0.1914, 0.0902], ["O", 0.1293, 0.0636, 0.3811], ["O", 0.3854, 0.6141, 0.9835], ["Hf", 0.7008, 0.5903, 0.4121], ["O", 0.4385, 0.0757, 0.7389], ["O", 0.1551, 0.8335, 0.4116], ["O", 0.1004, 0.9606, 0.7264], ["O", 0.2203, 0.063, 0.1736], ["O", 0.9713, 0.0986, 0.224], ["Hf", 0.3144, 0.1383, 0.3156], ["O", 0.4969, 0.7684, 0.1556], ["O", 0.3978, 0.1356, 0.9871], ["O", 0.8909, 0.7653, 0.9787], ["O", 0.0585, 0.5821, 0.3464], ["Ti", 0.4337, 0.6453, 0.2855], ["O", 0.391, 0.8763, 0.9218], ["O", 0.3039, 0.5494, 0.2175], ["O", 0.7098, 0.7369, 0.2789], ["Hf", 0.7639, 0.2909, 0.9458], ["O", 0.0945, 0.5361, 0.0886], ["Hf", 0.1172, 0.9169, 0.24], ["O", 0.2955, 0.1045, 0.5277], ["Ti", 0.2223, 0.6463, 0.0683], ["Hf", 0.46, 0.0013, 0.5532], ["O", 0.9562, 0.9127, 0.5257], ["O", 0.758, 0.7623, 0.7197], ["O", 0.8969, 0.9563, 0.8352], ["O", 0.4947, 0.6857, 0.7787], ["O", 0.8357, 0.2318, 0.7883], ["O", 0.127, 0.2931, 0.0797], ["O", 0.5802, 0.6013, 0.5642], ["Ti", 0.8464, 0.3775, 0.6724], ["Hf", 0.5839, 0.8945, 0.2769], ["O", 0.7932, 0.0577, 0.6306], ["O", 0.9607, 0.8064, 0.2739], ["O", 0.6394, 0.8993, 0.9314], ["Hf", 0.7159, 0.1765, 0.5155], ["O", 0.28, 0.3045, 0.4076], ["O", 0.847, 0.6055, 0.1318], ["O", 0.5825, 0.0559, 0.1669], ["Hf", 0.5141, 0.2586, 0.7285], ["Hf", 0.1187, 0.5457, 0.7049], ["Ti", 0.8539, 0.5793, 0.9574], ["O", 0.0299, 0.9303, 0.0711], ["Hf", 0.5169, 0.7589, 0.9669], ["O", 0.0067, 0.3938, 0.7344], ["O", 0.8181, 0.4754, 0.3402], ["Hf", 0.072, 0.3902, 0.9377], ["O", 0.2226, 0.4687, 0.8579], ["O", 0.7948, 0.5237, 0.6098], ["O", 0.2167, 0.7779, 0.1664], ["O", 0.6715, 0.3153, 0.6425], ["O", 0.4905, 0.7726, 0.3968], ["Ti", 0.3483, 0.0262, 0.8804], ["Hf", 0.7833, 0.1078, 0.1753], ["O", 0.8136, 0.7274, 0.4784], ["O", 0.5895, 0.2437, 0.9007], ["O", 0.6905, 0.6626, 0.9215], ["O", 0.5535, 0.5415, 0.3059], ["O", 0.8728, 0.1519, 0.02], ["O", 0.4334, 0.0046, 0.3581], ["Hf", 0.9866, 0.1922, 0.3917], ["Ti", 0.2279, 0.2681, 0.5717], ["Hf", 0.217, 0.4835, 0.3742], ["O", 0.2995, 0.6104, 0.684], ["O", 0.3214, 0.8742, 0.592], ["O", 0.5344, 0.1717, 0.5471], ["O", 0.5092, 0.4517, 0.7813], ["O", 0.054, 0.6877, 0.621], ["O", 0.0572, 0.2044, 0.8712], ["O", 0.1844, 0.015, 0.9301], ["O", 0.7649, 0.4588, 0.8422], ["O", 0.684, 0.2615, 0.1171], ["O", 0.8976, 0.4092, 0.0304], ["Hf", 0.4288, 0.7151, 0.5787], ["Hf", 0.9643, 0.1072, 0.736], ["Hf", 0.1562, 0.9658, 0.5489], ["Ti", 0.8375, 0.7758, 0.1711], ["O", 0.6728, 0.9814, 0.4287], ["O", 0.3352, 0.3004, 0.687], ["O", 0.7979, 0.1823, 0.3476], ["O", 0.167, 0.7227, 0.9224], ["O", 0.8807, 0.2769, 0.5375], ["O", 0.0496, 0.3415, 0.3181], ["Hf", 0.0664, 0.8696, 0.8996], ["Hf", 0.0002, 0.7371, 0.4559], ["O", 0.5675, 0.8613, 0.608], ["Hf", 0.0737, 0.1238, 0.0485], ["O", 0.161, 0.4354, 0.5552], ["Ti", 0.7749, 0.8376, 0.8717], ["O", 0.3379, 0.6058, 0.4415], ["O", 0.4226, 0.2436, 0.2095], ["O", 0.077, 0.1627, 0.5859], ["O", 0.7572, 0.9246, 0.1642], ["O", 0.988, 0.571, 0.8653]]}, "structure_after_r2scan": {"lattice_angstrom": [[10.899, -0.13, 0.263], [-0.13, 10.908, -0.092], [0.263, -0.092, 10.809]], "sites_fractional": [["Hf", 0.7544, 0.8843, 0.5633], ["Hf", 0.6632, 0.5791, 0.7339], ["Hf", 0.9514, 0.4837, 0.2252], ["Ti", 0.379, 0.547, 0.8206], ["Ti", 0.5225, 0.1871, 0.0888], ["O", 0.1253, 0.0584, 0.3837], ["O", 0.3838, 0.6123, 0.9827], ["Hf", 0.6802, 0.6094, 0.3853], ["O", 0.4339, 0.076, 0.7381], ["O", 0.1513, 0.8289, 0.4115], ["O", 0.1039, 0.9564, 0.7274], ["O", 0.2184, 0.0594, 0.1732], ["O", 0.9714, 0.1063, 0.2251], ["Hf", 0.3126, 0.1309, 0.3157], ["O", 0.4902, 0.7747, 0.1538], ["O", 0.4009, 0.1204, 0.9914], ["O", 0.8909, 0.7655, 0.9658], ["O", 0.0547, 0.5832, 0.3514], ["Ti", 0.4242, 0.6452, 0.2779], ["O", 0.3911, 0.8686, 0.9113], ["O", 0.2957, 0.5481, 0.2164], ["O", 0.7123, 0.7453, 0.2555], ["Hf", 0.7616, 0.2925, 0.9498], ["O", 0.0961, 0.5298, 0.0867], ["Hf", 0.119, 0.9095, 0.2416], ["O", 0.2989, 0.1039, 0.5236], ["Ti", 0.2195, 0.6428, 0.0607], ["Hf", 0.4637, 0.0024, 0.5451], ["O", 0.9539, 0.9069, 0.5367], ["O", 0.7516, 0.7687, 0.7151], ["O", 0.8974, 0.9582, 0.8415], ["O", 0.4988, 0.6817, 0.7769], ["O", 0.8395, 0.2308, 0.7923], ["O", 0.1295, 0.2888, 0.0757], ["O", 0.5874, 0.5967, 0.5598], ["Ti", 0.8554, 0.3781, 0.6811], ["Hf", 0.5892, 0.8943, 0.2686], ["O", 0.7919, 0.0586, 0.631], ["O", 0.9585, 0.8097, 0.284], ["O", 0.6389, 0.9006, 0.9367], ["Hf", 0.7213, 0.1813, 0.5234], ["O", 0.2648, 0.2984, 0.4028], ["O", 0.8676, 0.6206, 0.1316], ["O", 0.5872, 0.0556, 0.1628], ["Hf", 0.5121, 0.2584, 0.7326], ["Hf", 0.121, 0.5504, 0.7098], ["Ti", 0.8518, 0.5803, 0.9601], ["O", 0.0176, 0.916, 0.0798], ["Hf", 0.5154, 0.7595, 0.964], ["O", 0.0137, 0.3908, 0.7427], ["O", 0.8031, 0.4882, 0.3356], ["Hf", 0.071, 0.385, 0.939], ["O", 0.2218, 0.4702, 0.8595], ["O", 0.8174, 0.5288, 0.6336], ["O", 0.2166, 0.7739, 0.1624], ["O", 0.6781, 0.3184, 0.6527], ["O", 0.5102, 0.7603, 0.3948], ["Ti", 0.3465, 0.0181, 0.8804], ["Hf", 0.7814, 0.1195, 0.1816], ["O", 0.8025, 0.7296, 0.4709], ["O", 0.5879, 0.2425, 0.9044], ["O", 0.6895, 0.6644, 0.9192], ["O", 0.5436, 0.5429, 0.2788], ["O", 0.8737, 0.1578, 0.0248], ["O", 0.4313, 0.9963, 0.3527], ["Hf", 0.9927, 0.1965, 0.391], ["Ti", 0.2275, 0.268, 0.5747], ["Hf", 0.2084, 0.4814, 0.3751], ["O", 0.3029, 0.6116, 0.6857], ["O", 0.3242, 0.8702, 0.5815], ["O", 0.5381, 0.1762, 0.5515], ["O", 0.5102, 0.4494, 0.7827], ["O", 0.0554, 0.6859, 0.6234], ["O", 0.0602, 0.1963, 0.8708], ["O", 0.1807, 0.005, 0.9364], ["O", 0.7602, 0.4568, 0.8542], ["O", 0.6803, 0.266, 0.1228], ["O", 0.8953, 0.4114, 0.0356], ["Hf", 0.4342, 0.7146, 0.578], ["Hf", 0.9646, 0.1042, 0.7401], ["Hf", 0.1597, 0.9618, 0.5483], ["Ti", 0.8592, 0.796, 0.1577], ["O", 0.6639, 0.9864, 0.4312], ["O", 0.3369, 0.3001, 0.686], ["O", 0.8029, 0.1928, 0.3533], ["O", 0.1658, 0.7211, 0.9177], ["O", 0.8899, 0.2792, 0.5419], ["O", 0.0463, 0.3499, 0.3156], ["Hf", 0.0636, 0.864, 0.8965], ["Hf", 0.9915, 0.7339, 0.4639], ["O", 0.5623, 0.8628, 0.6098], ["Hf", 0.0718, 0.1214, 0.0516], ["O", 0.165, 0.4364, 0.5598], ["Ti", 0.7727, 0.838, 0.8682], ["O", 0.3362, 0.6062, 0.4384], ["O", 0.4234, 0.2387, 0.2118], ["O", 0.0808, 0.1617, 0.5904], ["O", 0.767, 0.9367, 0.1703], ["O", 0.9877, 0.571, 0.8676]]}, "run_times": ["r²SCAN and HSE06 on the channel's crystal in our DFT code (4 atoms): 11 s on 16 vCPUs (Intel Xeon).", "melt, quench and vibrations of the glass with PET-MAD, 6 runs (99 atoms): 1,071 to 1,687 s each on 4 vCPUs (AMD EPYC, Intel Xeon).", "r²SCAN relaxation of the glass in our DFT code, 6 runs (99 atoms): 210 to 593 s each on 16 vCPUs (AMD EPYC).", "levels of the glass in our DFT code, once with HSE06 and twice with dielectric-dependent PBE0, 6 runs (99 atoms): 359 to 707 s each on 16 vCPUs (AMD EPYC, Intel Xeon).", "melt and quench of the insulator on the channel with PET-MAD, 10 runs (285 atoms): 760 to 2,083 s each on 16 vCPUs (AMD EPYC, Intel Xeon).", "r²SCAN relaxation of the stack in our DFT code, 10 runs (375 atoms): 418 to 1,786 s each on 16 vCPUs (AMD EPYC, Intel Xeon)."]}